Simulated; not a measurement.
{"formula": "SrCu2F6", "space_group": "C2/m", "property": "relaxed structure and formation energy", "method": {"name": "r²SCAN+U (U = 3 eV on Cu)", "program": "dft", "known_error": "On oxides, oxysalts and halides of mono- and divalent Cu in our tests, each left out of the fit of its elements' energies, it missed measured formation enthalpies by 0.02 eV per atom on average. Its competing phases and elements may have used one too. Put on one zero, their energies agreed within 0.13 meV per atom in nine of ten, but about one magnetic run in fifty ended in another state."}, "notes": ["A learned potential took the relaxation's first steps, and DFT finished it. No distortion of lower symmetry was looked for, except any that an order of spins or orbitals brings, so the crystal may be unstable against one.", "The hull is built from a list of measured and predicted phases of these elements, in the same method. Most of those were relaxed by a learned potential and then loosely by DFT, which in a few left the potential's cell as it was.", "The energies of the metals with a U, and of O₂, F₂ and Cl₂, each have a shift that is fitted to measured formation enthalpies.", "A label such as F1 counts that element's sites, in the structure's order.", "The formation energy is relative to fcc Sr (ferromagnetic in r²SCAN, unlike the real metal; the moments lower that metal by about 8 meV per Sr atom), Cu's fitted energy and F₂'s fitted energy.", "Our list of phases has no other structure of this formula, so none was compared.", "Its gap is called direct or indirect in the zone of the magnetic cell, which is twice as large as the crystal's primitive cell and folds its bands.", "In our tests on five chlorides and bromides, the gap in r²SCAN with a U was up to 1.5 eV too narrow. We have tested no fluoride, whose gap may be several eV too narrow.", "r²SCAN+U can choose the wrong magnetic order, or give one to a crystal that really has none.", "With a U, an order of the d orbitals can distort a crystal far more than it really does."], "caution": "Some of these results are doubtful; see the notes after them.", "values": {"formation_energy_eV_per_atom": -2.648, "energy_above_hull_meV_per_atom": 32, "band_gap_eV": 3.04, "gap_is_direct": true, "least_direct_gap_eV": 3.04, "density_g_per_cm3": 4.26, "volume_Å3_per_atom": 14.23, "magnetic_order": "antiferromagnetic", "kind_of_order_is_decided_in_this_method": true, "net_moment_μB_per_formula_unit": 0.0, "dimensions_of_bonding": 3, "is_polar": false, "nearest_neighbours_Å": {"Cu–F": 1.9, "Sr–F": 2.42}, "neighbours": {"Sr": "6 F (4 at 2.42 and 2 at 2.47 Å) [SrF₆ octahedron, angles 84 to 96°]", "Cu": "6 F (2 at 1.90, 2 at 1.95 and 2 at 2.27 Å) [CuF₆ octahedron, uneven bonds, angles 81 to 95°]", "F1": "2 Cu at 1.95 Å (99° apart) and 1 Sr at 2.47 Å", "F2": "2 Cu at 1.90 and 2.27 Å and 1 Sr at 2.42 Å"}, "shortest_distances_of_other_pairs_Å": {"Cu–Cu": 2.96, "Sr–Cu": 3.91}, "lowest_mixture_of_other_formulas": [{"formula": "SrCuF4", "space_group": "I4/mcm", "share_of_atoms": 0.667, "formation_energy_eV_per_atom": -3.081, "structure_is_from": "the Materials Project"}, {"formula": "CuF2", "space_group": "P2_1/c", "share_of_atoms": 0.333, "formation_energy_eV_per_atom": -1.878, "structure_is_from": "the Materials Project"}], "energy_above_that_mixture_meV_per_atom": 32}, "structure": {"cell": {"a": 5.592, "b": 8.789, "c": 5.224, "beta": 94.15}, "sites": [["Sr", "2a", 0, 0, 0], ["Cu", "4h", 0, 0.3313, 0.5], ["F", "4i", 0.368, 0, 0.2914], ["F", "8j", 0.1632, 0.1852, 0.7168]], "relaxed_in": "r²SCAN+U (U = 3 eV on Cu)", "before_relaxation": {"source": "a calculated one from the Alexandria database", "space_group": "P-31m", "cell": {"a": 5.422, "c": 5.12}, "sites": [["Sr", "1a", 0, 0, 0], ["Cu", "2d", "1/3", "2/3", 0.5], ["F", "6k", 0.3667, 0, 0.2859]]}}, "notes_on_the_results": {"notes": ["The crystal's relaxation began in space group P-31m with 9 atoms in the primitive cell, and didn't keep that symmetry.", "Through its 6 F, Sr shares corners with 12 Cu. Through its 6 F, Cu shares edges with 3 Cu, and corners with 6 Sr.", "Occupations of the d shells' natural orbitals, out of 1 for each spin, with U = 3 eV on Cu: Cu, majority 1.00 × 2, 0.99 × 3 and minority 1.00 × 3, 0.99, 0.20.", "The electrons with a U may settle in several states, and this is the lowest that a search found in this cell. The orbitals with a U have less symmetry than the starting structure, and the atoms were free to follow."]}, "run_times": {"relaxation_and_ground_state": ["The learned potential PET-MAD, first guess at the structure, which DFT may not use (9 atoms): 17 s on 4 vCPUs (AMD EPYC).", "r²SCAN+U single point (9 atoms, 81 k-points, spin-polarised): 15 s on 4 vCPUs (AMD EPYC).", "r²SCAN+U search for the lowest filling of the orbitals, 3 runs (spin-polarised, light settings): from 14 s (18 atoms, 12 k-points) to 60 s (9 atoms, 3×3×3 k-mesh) on 4 vCPUs (AMD EPYC), summing to 2.2 min.", "r²SCAN+U single point, 22 runs: from 6 s (9 atoms, 72 k-points, light settings) to 29 s (18 atoms, 50 k-points, spin-polarised, light settings) on 4 vCPUs, summing to 6.7 min.", "r²SCAN+U single point, 6 runs (spin-polarised): from 10 s (18 atoms, 48 k-points, light settings) to 17 s (18 atoms, 150 k-points) on 16 vCPUs, summing to 74 s.", "r²SCAN+U relaxation (9 atoms, 81 k-points, spin-polarised, 9 steps): 33 s on 4 vCPUs (AMD EPYC).", "r²SCAN+U relaxation, 2 runs (spin-polarised): 12 s (9 atoms, 72 k-points, 9 steps) and 28 s (18 atoms, 150 k-points, 5 steps) on 16 vCPUs (AMD EPYC).", "r²SCAN+U single point with band energies, 2 runs (18 atoms, 150 k-points, spin-polarised): 13 s (bands at 5 k-points) and 39 s (bands at 95 k-points) on 16 vCPUs (AMD EPYC).", "Together these used 84 vCPU-minutes."]}}